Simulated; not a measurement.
{"formula": "Cu3HfSe4", "space_group": "P-43m", "property": "relaxed structure and formation energy", "method": {"name": "r²SCAN", "program": "dft", "known_error": "On compounds other than oxides and halides in our tests, it missed measured formation enthalpies by 0.06 eV per atom and volumes by 1.6% on average. Its competing phases and elements may have used any of our builds. Put on one zero, their energies agreed within 0.13 meV per atom in nine of ten, but about one magnetic run in fifty ended in another state."}, "notes": ["A learned potential took the relaxation's first steps, and DFT finished it. No distortion of lower symmetry was looked for, except any that an order of spins or orbitals brings, so the crystal may be unstable against one.", "The values with spin–orbit coupling rest on a further run, with no atom moved. All the others leave it out.", "The hull is built from a list of measured and predicted phases of these elements, in the same method. Most of those were relaxed by a learned potential and then loosely by DFT, which in a few left the potential's cell as it was.", "In our tests the cohesive energies of 22 transition metals missed by 0.4 eV per atom on average, and a compound carries its elements' errors in proportion.", "The states at the Fermi level are averaged over about 0.1 eV.", "The formation energy is relative to fcc Cu, hcp Hf and trigonal Se.", "Our list of phases has no other structure of this formula, so none was compared."], "structure": {"cell": {"a": 5.69}, "sites": [["Cu", "3c", 0, 0.5, 0.5], ["Hf", "1b", 0.5, 0.5, 0.5], ["Se", "4e", 0.2445, 0.2445, 0.2445]], "relaxed_in": "r²SCAN", "before_relaxation": {"source": "a calculated one from the Alexandria database", "space_group": "P-43m", "cell": {"a": 5.752}, "sites": [["Cu", "3c", 0, 0.5, 0.5], ["Hf", "1b", 0.5, 0.5, 0.5], ["Se", "4e", 0.2457, 0.2457, 0.2457]]}}, "values": {"formation_energy_eV_per_atom": -0.628, "energy_above_hull_meV_per_atom": 74, "cohesive_energy_eV_per_atom": 4.15, "band_gap_eV": 0.0, "states_at_fermi_level_per_eV_per_atom": 0.96, "unenhanced_sommerfeld_coefficient_mJ_per_K2_per_mol_of_atoms": 2.27, "density_g_per_cm3": 6.18, "volume_Å3_per_atom": 23.02, "magnetic_order": "none", "formation_energy_with_spin_orbit_eV_per_atom": -0.628, "band_gap_with_spin_orbit_eV": 0.0, "states_at_fermi_level_with_spin_orbit_per_eV_per_atom": 0.96, "dimensions_of_bonding": 3, "is_polar": false, "nearest_neighbours_Å": {"Cu–Se": 2.48, "Hf–Se": 2.52}, "neighbours": {"Cu": "4 Se at 2.48 Å and 2 Hf at 2.84 Å [CuSe₄ tetrahedron]", "Hf": "4 Se at 2.52 Å and 6 Cu at 2.84 Å [HfSe₄ tetrahedron]", "Se": "3 Cu at 2.48 Å and 1 Hf at 2.52 Å"}, "lowest_mixture_of_other_formulas": [{"formula": "Cu3Se2", "space_group": "P-42_1m", "share_of_atoms": 0.625, "formation_energy_eV_per_atom": -0.191, "structure_is_from": "the Materials Project"}, {"formula": "HfSe2", "space_group": "P-3m1", "share_of_atoms": 0.375, "formation_energy_eV_per_atom": -1.554, "structure_is_from": "the Materials Project"}], "energy_above_that_mixture_meV_per_atom": 74}, "notes_on_the_results": {"notes": ["Through its 4 Se, Cu shares edges with 2 Hf, and corners with 8 Cu (Cu–Se–Cu 108°). Through its 4 Se, Hf shares edges with 6 Cu.", "The relaxed crystal is itself among the listed phases, one from Alexandria.", "No lower state came from starting with parallel or opposed spins."]}, "run_times": {"relaxation_and_ground_state": ["The learned potential PET-MAD, first guess at the structure, which DFT may not use (8 atoms): 9 s on 4 vCPUs (AMD EPYC).", "r²SCAN single point, 10 runs: from 9 s (8 atoms, 54 k-points, spin-polarised) to 61 s (16 atoms, 128 k-points, spin-polarised, light settings) on 4 vCPUs, summing to 4.7 min.", "r²SCAN relaxation (8 atoms, 256 k-points, 4 steps): 19 s on 4 vCPUs (Intel Xeon 6975P-C).", "r²SCAN single point with band energies (8 atoms, 256 k-points, bands at 55 k-points): 38 s on 4 vCPUs (Intel Xeon Platinum 8124M).", "r²SCAN single point with density of states (8 atoms, 5×5×5 k-mesh, 10×10×10 k-mesh for the density of states): 21 s on 4 vCPUs (Intel Xeon 6975P-C).", "r²SCAN+SOC single point with density of states (8 atoms, 5×5×5 k-mesh, 10×10×10 k-mesh for the density of states): 33 s on 4 vCPUs (Intel Xeon 6975P-C).", "Together these used 27 vCPU-minutes."]}}